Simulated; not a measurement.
{"formula": "CsYBe2F8", "space_group": "R32", "property": "relaxed structure and formation energy", "method": {"name": "r²SCAN", "program": "dft", "known_error": "On oxides and halides in our tests, it missed measured formation enthalpies by 0.07 eV per atom and volumes by 1% on average. Its competing phases and elements may have used any of our builds. Put on one zero, their energies agreed within 0.13 meV per atom in nine of ten, but about one magnetic run in fifty ended in another state."}, "notes": ["A learned potential took the relaxation's first steps, and DFT finished it. No distortion of lower symmetry was looked for, except any that an order of spins or orbitals brings, so the crystal may be unstable against one.", "The hull is built from a list of measured and predicted phases of these elements, in the same method. Most of those were relaxed by a learned potential and then loosely by DFT, which in a few left the potential's cell as it was.", "In our tests the cohesive energies of 22 transition metals missed by 0.4 eV per atom on average, and a compound carries its elements' errors in proportion.", "A label such as F1 counts that element's sites, in the structure's order.", "The formation energy is relative to bcc Cs, hcp Y (ferromagnetic in r²SCAN, unlike the real metal; the moments lower that metal by about 40 meV per Y atom), hcp Be and F₂ molecules.", "Our list of phases has no other structure of this formula, so none was compared.", "The gap of a halide in r²SCAN is typically 25 to 35% too narrow, by our tests."], "structure": {"cell": {"a": 5.002, "c": 26.777}, "sites": [["Cs", "3a", 0, 0, 0], ["Y", "3b", 0, 0, 0.5], ["Be", "6c", 0, 0, 0.2405], ["F", "6c", 0, 0, 0.2958], ["F", "18f", 0.032, 0.3887, 0.8843]], "relaxed_in": "r²SCAN", "before_relaxation": {"source": "a calculated one from the Alexandria database", "space_group": "R32", "cell": {"a": 5.183, "c": 26.449}, "sites": [["Cs", "3a", 0, 0, 0], ["Y", "3b", 0, 0, 0.5], ["Be", "6c", 0, 0, 0.2417], ["F", "6c", 0, 0, 0.2981], ["F", "18f", 0.0305, 0.4086, 0.8851]]}}, "values": {"formation_energy_eV_per_atom": -3.739, "energy_above_hull_meV_per_atom": 55, "cohesive_energy_eV_per_atom": 5.36, "band_gap_eV": 7.52, "gap_is_direct": false, "least_direct_gap_eV": 7.55, "density_g_per_cm3": 3.36, "volume_Å3_per_atom": 16.12, "magnetic_order": "none", "dimensions_of_bonding": 3, "is_polar": false, "nearest_neighbours_Å": {"Be–F": 1.48, "Y–F": 2.18, "Cs–F": 3.06}, "neighbours": {"Cs": "12 F (6 at 3.06 and 6 at 3.62 Å)", "Y": "6 F at 2.18 Å [distorted YF₆ trigonal prism]", "Be": "4 F (1 at 1.48 and 3 at 1.58 Å) [BeF₄ tetrahedron, angles 106 to 113°]", "F1": "1 Be at 1.48 Å and 3 Cs at 3.06 Å", "F2": "1 Be at 1.58 Å, 1 Y at 2.18 Å and 1 Cs at 3.62 Å"}, "shortest_distances_of_other_pairs_Å": {"Y–Be": 3.5, "Cs–Be": 3.81}, "lowest_mixture_of_other_formulas": [{"formula": "CsYBeF6", "space_group": "P2_1/m", "share_of_atoms": 0.75, "formation_energy_eV_per_atom": -3.891, "structure_is_by_analogy": true}, {"formula": "BeF2", "space_group": "P3_121", "share_of_atoms": 0.25, "formation_energy_eV_per_atom": -3.503, "structure_is_from": "the Materials Project"}], "energy_above_that_mixture_meV_per_atom": 55}, "notes_on_the_results": {"notes": ["Through its 6 F, Y shares corners with 6 Be. Through its 4 F, Be shares corners with 3 Y. That count leaves out Cs.", "No moments survive from a start with parallel spins.", "The band gap is indirect, from a point near k = (0.23, 0.23, 0) to Γ. The least direct gap lies at Γ. Here k is in the reciprocal axes of the conventional cell."]}, "run_times": {"relaxation_and_ground_state": ["The learned potential PET-MAD, first guess at the structure, which DFT may not use (12 atoms): 19 s on 4 vCPUs (Intel Xeon).", "r²SCAN single point, 2 runs (12 atoms): 9 s (49 k-points, spin-polarised) and 18 s (242 k-points) on 4 vCPUs (Intel Xeon).", "r²SCAN relaxation (12 atoms, 49 k-points, 5 steps): 14 s on 4 vCPUs (Intel Xeon).", "r²SCAN single point with band energies, 2 runs (12 atoms, 49 k-points): 13 s (bands at 18 k-points) and 21 s (bands at 36 k-points) on 4 vCPUs (Intel Xeon).", "Together these used 6.3 vCPU-minutes."]}}